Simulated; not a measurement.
{"formula": "Sr2GaGeP", "space_group": "P2_1/m", "property": "Seebeck coefficient against doping and temperature", "of": {"carriers": "holes"}, "method": {"name": "Boltzmann equation at a constant relaxation time, on r²SCAN's bands with spin–orbit coupling and without rVV10", "program": "The DFT code and BoltzTraP2 26.3.1", "known_error": "In our tests on six undoped semimetals at 300 K, it had the wrong sign in four, and missed the measured coefficients by 9 to 177 μV/K. In later tests with the DFT code on ScAs and WSi₂, whose bands overlap by over 1 eV, it had the right signs, and missed their small coefficients by up to 7 μV/K. In our tests on 18 doped crystals with gaps under 1 eV in r²SCAN, it missed 76 measured coefficients by 24 μV/K in the median, and nine in ten by under 100. Our checks add no k-points between the lines that a note describes, so a value can occasionally be off by several times what they show, above all where many bands cross near an edge, as in a supercell."}, "notes": ["The undoped values hang on the gap, and the coefficient above all on the assumption that electrons and holes have the same relaxation time.", "Each mass is that of one parabolic band with as many holes and the same conductivity or Seebeck coefficient. Those are of the holes alone, and count the undoped crystal's own among them.", "While one sign of carrier conducts, the coefficient depends on how the relaxation time changes with energy, and not on its length. The second set of values has scattering in proportion to the density of states, which in doped crystals missed measurements by more, nearly always falling short, and sometimes had the wrong sign.", "The highest power factor is sought among the dopings of 10¹⁷ to 10²¹ per cm³ that give the coefficient the carriers' own sign, and leave the Fermi level within 0.5 eV of the gap.", "Doping only moves the Fermi level in the static crystal's bands, which is crude at 10²¹ per cm³. Phonon drag and polarons are left out, and whether the crystal can be so doped or so heated isn't calculated."], "caution": "Some of these results are doubtful; see the notes after them.", "values": {"net_doping_per_cm3": [1e+18, 1e+19, 1e+20, 1e+21], "seebeck_coefficient_microvolt_per_K": {"300 K": [183, 183, 62, null], "600 K": [64, 115, 114, null], "900 K": [47, 64, 123, 31]}, "seebeck_coefficient_with_scattering_by_density_of_states_microvolt_per_K": {"300 K": [253, 136, 22, null], "600 K": [159, 148, 55, null], "900 K": [121, 119, 79, -30]}, "seebeck_coefficient_by_axis_microvolt_per_K": {"best conducting": {"300 K": [233, 185, 63, null], "600 K": [115, 149, 116, null], "900 K": [86, 99, 132, 26]}, "second": {"300 K": [-36, 183, 64, null], "600 K": [-144, -22, 112, null], "900 K": [-113, -80, 101, 25]}, "third": {"300 K": [28, 163, 51, null], "600 K": [-29, -24, 77, null], "900 K": [-46, -48, 4, 151]}}, "conductivity_over_relaxation_time_1e18_per_ohm_m_s": {"300 K": [0.28, 1.3, 10, null], "600 K": [2.2, 2.5, 9.7, null], "900 K": [5.5, 5.7, 9.7, 37]}, "conductivity_over_relaxation_time_by_axis_1e18_per_ohm_m_s": {"best conducting": {"300 K": [0.67, 3.3, 26, null], "600 K": [5.0, 6.0, 25, null], "900 K": [13, 13, 25, 96]}, "second": {"300 K": [0.11, 0.39, 3.2, null], "600 K": [0.96, 0.93, 3.0, null], "900 K": [2.3, 2.2, 3.1, 9.1]}, "third": {"300 K": [0.067, 0.21, 1.5, null], "600 K": [0.56, 0.58, 1.3, null], "900 K": [1.4, 1.4, 1.4, 4.8]}}, "undoped_seebeck_coefficient_microvolt_per_K": {"300 K": 90, "600 K": 57, "900 K": 45}, "undoped_seebeck_coefficient_with_scattering_by_density_of_states_microvolt_per_K": {"300 K": 265, "600 K": 160, "900 K": 122}, "undoped_seebeck_coefficient_by_axis_microvolt_per_K": {"best conducting": {"300 K": 173, "600 K": 109, "900 K": 85}, "second": {"300 K": -230, "600 K": -156, "900 K": -116}, "third": {"300 K": -22, "600 K": -32, "900 K": -46}}, "undoped_conductivity_over_relaxation_time_1e18_per_ohm_m_s": {"300 K": 0.23, "600 K": 2.1, "900 K": 5.4}, "undoped_conductivity_over_relaxation_time_by_axis_1e18_per_ohm_m_s": {"best conducting": {"300 K": 0.51, "600 K": 4.9, "900 K": 13}, "second": {"300 K": 0.11, "600 K": 0.97, "900 K": 2.3}, "third": {"300 K": 0.061, "600 K": 0.56, "900 K": 1.4}}, "undoped_carriers_of_each_sign_per_cm3": {"300 K": 1.2e+18, "600 K": 1.4e+19, "900 K": 4.1e+19}, "fermi_level_below_the_valence_band_top_eV": {"300 K": [-0.03, 0.02, 0.17, null], "600 K": [-0.01, 0.01, 0.15, null], "900 K": [0.02, 0.03, 0.12, 0.48]}, "conductivity_mass_in_electron_masses": {"300 K": [0.21, 0.22, 0.27, null], "600 K": [0.25, 0.26, 0.29, null], "900 K": [0.31, 0.31, 0.34, 0.77]}, "seebeck_mass_in_electron_masses": {"300 K": [0.39, 0.4, 0.46, null], "600 K": [0.43, 0.44, 0.47, null], "900 K": [0.46, 0.46, 0.48, 0.35]}, "highest_power_factor_over_relaxation_time_1e10_W_per_m_K2_s": {"300 K": 4.8, "600 K": 13, "900 K": 17}, "doping_at_that_power_factor_per_cm3": {"300 K": 2e+19, "600 K": 1e+20, "900 K": 2e+20}, "seebeck_coefficient_at_that_power_factor_microvolt_per_K": {"300 K": 128, "600 K": 114, "900 K": 109}, "gap_of_these_bands_eV": 0.14}, "structure": {"cell": {"a": 7.449, "b": 4.237, "c": 9.319, "beta": 107.41}, "sites": [["Sr", "2e", 0.1858, 0.25, 0.4024], ["Sr", "2e", 0.2316, 0.25, 0.9653], ["Ga", "2e", 0.5038, 0.25, 0.7346], ["Ge", "2e", 0.6855, 0.25, 0.301], ["P", "2e", 0.8239, 0.25, 0.8232]], "relaxed_in": "r²SCAN+rVV10", "starting_structure": "a calculated one, made by putting other elements into a structure from the Materials Project or the Crystallography Open Database and relaxing it with the learned potential PET-OMat"}, "ground_state": {"method": "r²SCAN+rVV10", "program": "dft", "energy_above_hull_meV_per_atom": 47, "magnetic_order": "none"}, "notes_on_the_results": {"notes": ["The undoped crystal's own electrons and holes change the coefficient by 10 μV/K or more up to 10¹⁸ per cm³ at 300 K, up to 10¹⁹ at 600 K and up to 10²⁰ at 900 K, and the second set's often at heavier doping and lower temperature too. Those values hang on the gap, and on giving electrons and holes the same relaxation time. r²SCAN usually makes a gap too narrow. HSE06 gives these bands a gap of 0.39 eV.", "The bands have a gap of 0.14 eV, against a gap of 0.14 eV without spin–orbit coupling. A narrow gap or an overlap can change much with the method, and these results with it.", "Within 0.3 eV of their top, the valence bands have maxima at Γ (one valley).", "The sums count the calculated bands' states within 1.2 eV of the band edges, with BoltzTraP2's limit on the Fermi function's argument (fd._FD_XMAX) set to 60. For the second set, our script finds the mean squared velocity at each energy in bins of 0.005 meV, on up to eight randomly shifted k-meshes.", "BoltzTraP2 interpolated the bands from 1,656 k-points that symmetry leaves distinct, and misses further points near the edges by about 1 meV. The crystal's lattice planes lie up to 8.9 Å apart, so each k-point near a band edge was put on a line of 12 across the zone, at right angles to those planes. As a check, the sums were repeated with lines of half as many, and with a Fourier series that is smoother from one line to the next, and on a coarser mesh of the interpolated bands, each time with other random shifts. That changes the given tables of Seebeck coefficients and conductivities by 3% or less, with a coefficient's size taken as at least 86 μV/K and at most 500.", "A null Seebeck coefficient at one doping is where the Fermi level would lie over 0.5 eV beyond the gap, which wasn't calculated.", "The values without an axis are for grains of all orientations side by side. In so low a symmetry the axes are the conductivity's principal ones, which are found anew at each doping and temperature. It can conduct under 5% as well along the third as it does at best, so the coefficient there is of little use, and a few carriers of the other sign can set it.", "The remaining notes are on the crystal's structure and ground state.", "In r²SCAN+rVV10, a gap as narrow as this crystal's is often half the real one, or less."]}, "run_times": {"this_property": ["r²SCAN single point, 2 runs (10 atoms): 9 s (36 k-points) and 24 s (144 k-points) on 4 vCPUs (AMD EPYC).", "r²SCAN single point with band energies (10 atoms, 90 k-points, bands at 118 k-points): 14 s on 16 vCPUs (AMD EPYC).", "r²SCAN single point with band energies, 2 runs (10 atoms, 90 k-points): 14 s (bands at 10 k-points) and 20 s (bands at 36 k-points) on 4 vCPUs (AMD EPYC).", "r²SCAN+SOC single point with band energies, 4 runs (10 atoms, 72 k-points): from 40 s (bands at 46 k-points) to 65 s (bands at 199 k-points) on 16 vCPUs, summing to 3.5 min.", "r²SCAN+SOC single point with band energies, 5 runs (10 atoms, 72 k-points, bands at 218 k-points): 42 s to 2.7 min each on 16 vCPUs (Intel Xeon), summing to 9.8 min.", "BoltzTraP2, band interpolation and Boltzmann transport, 4 runs (10 atoms, 8 bands): from 26 s to 78 s (both of those: 1,656 irreducible k-points) on 4 vCPUs (AMD EPYC), summing to 3.5 min.", "BoltzTraP2, band interpolation and search for valleys (10 atoms, 8 bands, 572 irreducible k-points): 16 s on 4 vCPUs (AMD EPYC).", "Together these used 4.0 vCPU-hours."]}}